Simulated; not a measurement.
{"formula": "Bi2WO6", "space_group": "Pca2_1", "property": "the band gap in LAK, TASK, mTASK or HLE17, semilocal stand-ins for a hybrid", "method": {"name": "a meta-GGA made for gaps, starting from the crystal as relaxed in r²SCAN", "program": "VASP 6.6.1", "settings": {"functional": "mTASK"}, "run_in": "mTASK", "in_general": "Each meta-GGA is self-consistent on the ground state's structure and magnetic order, without spin–orbit coupling. Against measured gaps, our mean signed errors for s–p semiconductors and for insulators over 4.5 eV were: TASK +0.1 and −0.5 eV, mTASK +0.4 and +0.5, LAK −0.2 and −2.4, HLE17 −0.3 and −1.7, and r²SCAN −0.6 and −2.5. All were low for oxides with empty d shells, and TASK averaged −0.7 in oxides and fluorides. VASP gives the levels, and our own scripts find the band edges. Any check in GPAW calls Libxc through a wrapper of our own for LAK and HLE17, and makes some of its PAW files afresh.", "caveats": ["With Tl, Pb or Bi, mTASK's gaps lay 1.0 eV over the measured ones on average in our six tests, partly for want of spin–orbit coupling."]}, "notes": ["With Tl, Pb or Bi, mTASK's gaps lay 1.0 eV over the measured ones on average in our six tests, partly for want of spin–orbit coupling."], "values": {"band_gap_in_mTASK_in_eV": 3.09, "excess_of_the_least_direct_gap_over_the_band_gap_in_mTASK_in_eV": 0}, "structure": {"cell": {"a": 5.48, "b": 16.569, "c": 5.5}, "sites": [["Bi", "4a", 0.0228, 0.0768, 0], ["Bi", "4a", 0.0242, 0.5768, 0.4917], ["W", "4a", -0.0042, 0.7503, 0.0297], ["O", "4a", 0.0701, 0.1422, 0.6092], ["O", "4a", 0.0755, 0.643, 0.0977], ["O", "4a", 0.2149, 0.7694, 0.7952], ["O", "4a", 0.2283, 0.2688, 0.8498], ["O", "4a", 0.2356, 1.0003, 0.2863], ["O", "4a", 0.2352, 0.5005, 0.7766]], "relaxed_in": "r²SCAN", "starting_structure": "a measured one from the Crystallography Open Database"}, "notes_on_the_results": {"notes": ["Band gap in mTASK, by VASP, on the structure that r²SCAN gave: 3.09 eV, direct, at Γ.", "Band gap in r²SCAN itself, by our DFT code in the ground state: 2.57 eV, direct, at Γ."]}, "run_times": {"this_calculation": ["VASP, mTASK ground state and band-edge search (36 atoms, 18 k-points): 24 min on 16 vCPUs (AMD EPYC)."]}}